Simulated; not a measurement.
{"formula": "Rb3Ac3NpSe8", "space_group": "R-3m", "property": "band gap", "method": {"name": "HSE06, without phonons or spin–orbit coupling", "program": "dft", "known_error": "We have no test on such magnets, and in our tests on four magnetic dioxides of actinides HSE06 missed the measured gap by 0.3 eV on average."}, "notes": ["Whether the gap is direct is judged in the zone of the magnetic cell, which is twice as large as the crystal's primitive cell and folds its bands.", "Spin–orbit coupling, which is left out, splits a partly filled f shell, and may change this gap markedly.", "The remaining notes are on the crystal's structure and ground state.", "A partly filled 5f shell has several states in r²SCAN, and a calculation can end in one that is up to 0.1 eV per atom above the lowest, with another gap and another ranking of the magnetic orders.", "The ground state's moments on neptunium are the spins alone, without the orbital moments that spin–orbit coupling brings. The real moments on neptunium, and their order, may be quite different, or they may vanish.", "r²SCAN puts the filled 5f levels of neptunium too high and the empty ones too low, so the real gap may be much wider than r²SCAN's.", "r²SCAN+rVV10 can choose the wrong magnetic order, or give one to a crystal that really has none."], "caution": "Some of these results are doubtful; see the notes after them.", "values": {"band_gap_eV": 2.53, "gap_type": "indirect", "least_direct_gap_eV": 2.58, "band_gap_with_spin_orbit_eV": null}, "structure": {"cell": {"a": 8.984, "c": 23.934}, "sites": [["Rb", "9d", 0.5, 0, 0.5], ["Ac", "9e", 0.5, 0, 0], ["Np", "3a", 0, 0, 0], ["Se", "6c", 0, 0, 0.2627], ["Se", "18h", 0.154, 0.846, 0.0656]], "relaxed_in": "r²SCAN+rVV10", "starting_structure": "a calculated one from the Alexandria database"}, "ground_state": {"method": "r²SCAN+rVV10", "program": "dft", "energy_above_hull_meV_per_atom": 36, "band_gap_eV": 1.39, "band_gap_with_spin_orbit_eV": 1.22, "magnetic_order": "antiferromagnetic"}, "notes_on_the_results": {"notes": ["HSE06's state is the lower of two that were found with the d or f orbitals filled differently, by 3 meV per atom.", "HSE06 with spin–orbit coupling isn't set up here for magnets. The change that the coupling makes in r²SCAN+rVV10 would leave a gap of 2.36 eV, but what it does to this partly filled shell there needn't hold in HSE06.", "The remaining notes are on the crystal's structure and ground state.", "The ground state's band edges weren't searched for again with spin–orbit coupling, so its gap with that may be too wide."]}, "run_times": {"this_property": ["HSE06 single point with band energies, 2 runs (30 atoms, 6 k-points, bands at 2 k-points, spin-polarised): 34 to 36 min each on 32 vCPUs (AMD EPYC).", "PBEsol+U single point, 2 runs (30 atoms, 4 k-points, spin-polarised): 74 s to 3.9 min each on 4 vCPUs (AMD EPYC).", "PBEsol+U single point (30 atoms, 4 k-points, spin-polarised): 2.5 min on 16 vCPUs (AMD EPYC).", "PBEsol+U search for the lowest filling of the orbitals (30 atoms, 4 k-points, spin-polarised, light settings): 1.9 min on 16 vCPUs (AMD EPYC).", "Together these used 38 vCPU-hours."]}}